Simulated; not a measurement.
{"formula": "ScMn2Al4", "space_group": "I4/mmm", "property": "magnetic ground state among collinear orders", "method": {"name": "r²SCAN", "program": "dft", "known_error": "On metals of V to Ni other than oxides and halides in our tests, it told rightly whether a magnet has a net moment or is an antiferromagnet in 82 of 96, made strong magnets' net moments 14% too large on average, and gave moments to 13 of 22 that have no magnetic order. Its competing phases and elements may have used any of our builds. Put on one zero, their energies agreed within 0.13 meV per atom in nine of ten, but about one magnetic run in fifty ended in another state."}, "notes": ["The moments are spins alone, and a site's is that within a sphere whose radius is about 0.4 of its atom's shortest bond.", "Plain r²SCAN's moments in the antiferromagnetic metals that we tested were about right where the measured ones are large, but 1 to 2 μB too high where those are about 2 μB or less. Plain r²SCAN also gives moments, small or large, to many metals that have no magnetic order."], "caution": "Some of these results are doubtful; see the notes after them.", "values": {"magnetic_order": "antiferromagnetic", "kind_of_order_is_decided_in_this_method": true, "net_moment_μB_per_formula_unit": 0.0, "site_moments_μB": {"Mn": [2.99, -2.99], "Al": [0.07, -0.07, 0.0]}, "list_of_orders": [{"order": "the ground state's order (spins opposed in none of the Mn–Mn pairs at 2.58 Å, half at 4.59 Å and all at 6.50 Å)", "energy_meV_per_magnetic_atom": -12.4}, {"order": "spins opposed in none of the Mn–Mn pairs at 2.58 Å, half at 4.59 Å and half at 6.50 Å", "energy_meV_per_magnetic_atom": -12.0}, {"order": "spins opposed in none of the Mn–Mn pairs at 2.58 Å, 1/4 at 4.59 Å and half at 6.50 Å", "energy_meV_per_magnetic_atom": -9.3}, {"order": "spins opposed in none of the Mn–Mn pairs at 2.58 Å, all at 4.59 Å and none at 6.50 Å", "energy_meV_per_magnetic_atom": -4.8}, {"order": "parallel spins", "energy_meV_per_magnetic_atom": 0}, {"order": "spins opposed in all of the Mn–Mn pairs at 2.58 Å, all at 4.59 Å and none at 6.50 Å", "energy_meV_per_magnetic_atom": 45}]}, "structure": {"cell": {"a": 6.534, "c": 5.134}, "sites": [["Sc", "2a", 0, 0, 0], ["Mn", "4d", 0, 0.5, 0.25], ["Al", "8h", 0.3022, 0.3022, 0]], "relaxed_in": "r²SCAN", "starting_structure": "a calculated one from the Alexandria database"}, "ground_state": {"method": "r²SCAN", "program": "dft", "energy_above_hull_meV_per_atom": 57}, "notes_on_the_results": {"notes": ["By their coarse meshes of k-points, the list's energies can be several meV off.", "The crystal's relaxation began in space group Immm with 7 atoms in the primitive cell, and ended within 0.03 Å of the higher symmetry of space group I4/mmm.", "Spins are parallel out to 2.57 Å, and opposed in half of the Mn–Mn pairs at 4.62 Å and in none at 5.13 Å. The spins form alternating (110) layers, 4.6 Å apart.", "This is the lowest state found from 15 collinear starts. The list's distances and energies, per Mn, are from rougher runs with fewer k-points, on the structure relaxed from parallel spins. With the two compared states relaxed and with the full k-points, this state lies 16.2 meV per Mn below parallel spins. The list leaves out further states, from +1.6 up.", "In its magnetic order, a distortion strains the crystal by up to 0.4% and shifts atoms by up to 0.01 Å, which is averaged out in the structure that is given."]}}